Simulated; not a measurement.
{"material": "monolayer MoSe₂ on Pd(110)", "family": "contacts to monolayer semiconductors", "design": {"channel": "MoSe2", "contact": "Pd", "face": "(110)"}, "system": "monolayer MoSe₂ on Pd(110)", "channel": "MoSe₂", "contact": "Pd", "contact_structure": "fcc", "contact_face": "(110)", "method": "One unstrained sheet on a slab of the contact, relaxed in r²SCAN+rVV10 by our DFT code, with 0.1 eV of Gaussian smearing, from a structure that the learned potential PET-MAD had chosen and relaxed. The free sheet's HSE06 band edges, with spin–orbit shifts from r²SCAN in VASP, are placed by the electrostatic potential at the sheet's innermost atoms. The values are the cells' weighted mean.", "check_against_measurements": {"summary": "Against published spectra of 18 monolayers on clean conductors (such as those of Bruix et al.), hole barriers were 0.20 eV off (root mean square, and 0.64 at worst), and the change from one channel to another 0.13 eV off, while three monolayer transistors' electron barriers (Xing et al. and Liu et al.) were 0.16 to 0.63 eV under the calculated ones. The change from one contact to another is much less sure: in those spectra it was 0.23 eV off, no better than predicting no change (0.20), and in devices, mostly of thicker flakes that were calculated as one sheet, it was 0.34 eV off against 0.42, a gain that rests on one laboratory's series, with only 5 of 14 large calculated changes measured at half their size or more. One more measured contact gave no result, as its relaxation didn't settle. A later comparison, with one spectrum each of MoSSe, WSSe, PtTe₂, phosphorene, arsenene and PbI₂ (such as that of Sakano et al.), was worse: their hole barriers were 0.38 eV off (0.73 for phosphorene), and a change of channel 0.41 eV, against 0.73 for predicting none. Beyond those, only the dichalcogenides of Mo and W, PtSe₂, InSe and GaSe were compared. The other properties, the metallic compounds and most of the other contacts weren't.", "properties": {"electron barrier": {"bar": "missed, with an error of 0.23 eV in a change of contact in spectra, against 0.20 for predicting no change, though it met the bar in devices and, over all the spectra, for a change of channel", "least_change_taken_as_resolved": "0.45 eV"}, "hole barrier": {"bar": "missed, with an error of 0.23 eV in a change of contact in spectra, against 0.20 for predicting no change, though it met the bar in devices and, over all the spectra, for a change of channel", "least_change_taken_as_resolved": "0.45 eV"}}, "failed": {"a barrier's change between two contacts, against spectra": "an error in a change of 0.23 eV, against a bar of 0.40 and 0.20 for predicting no change, though it beat that against devices"}}, "limits": "This is an ideal, clean and static contact to an undoped sheet, unlike a metal that is evaporated straight onto one. The free sheet's edges are moved rigidly, which leaves out the contact's screening of the gap and the mixing of their states. Barriers read from transistors can be far lower. Only pure Fe, Co and Ni have spin, and no charge density wave is looked for. The sheet can shift one thin slab's work function by up to about 0.3 eV.", "caution": "Some of these results are doubtful; see the notes after them.", "definitions": "The electron barrier is the sheet's conduction edge less the Fermi level, and the hole barrier the Fermi level less its valence edge. The spacing is between the two facing planes of atoms. The work of separation parts the two without letting either relax.", "free_sheet": {"structure": "2H", "lattice_A": [3.304, 3.304], "ionisation_energy_eV": 5.622, "electron_affinity_eV": 3.817}, "values": {"electron_barrier_eV": 0.963, "hole_barrier_eV": 0.842, "work_function_of_slab_underside_eV": 4.82, "vacuum_level_change_on_adding_sheet_eV": -0.086, "rigid_work_of_separation_J_per_m2": 1.414, "spacing_between_outer_planes_A": 2.235}, "cells": [{"contact_thickness": "6 planes", "contact_strains": [0.0403, -0.0444], "area_A2": 85.07, "weight": 0.5, "values": {"electron_barrier_eV": 0.96, "hole_barrier_eV": 0.845, "work_function_of_slab_underside_eV": 4.788, "vacuum_level_change_on_adding_sheet_eV": -0.057, "rigid_work_of_separation_J_per_m2": 1.457, "spacing_between_outer_planes_A": 2.239}, "largest_force_eV_per_A": 0.005, "structure_from_learned_potential": {"cell_A": [[-1.652, 8.583, 0.0], [-9.911, 0.0, 0.0], [0.0, 0.0, 26.487]], "symbols": ["Mo", "Se", "Se", "Mo", "Se", "Se", "Mo", "Se", "Se", "Mo", "Se", "Se", "Mo", "Se", "Se", "Mo", "Se", "Se", "Mo", "Se", "Se", "Mo", "Se", "Se", "Mo", "Se", "Se", "Pd", "Pd", "Pd", "Pd", "Pd", "Pd", "Pd", "Pd", "Pd", "Pd", "Pd", "Pd", "Pd", "Pd", "Pd", "Pd", "Pd", "Pd", "Pd", "Pd", "Pd", "Pd", "Pd", "Pd", "Pd", "Pd", "Pd", "Pd", "Pd", "Pd", "Pd", "Pd", "Pd", "Pd", "Pd", "Pd", "Pd", "Pd", "Pd", "Pd", "Pd", "Pd", "Pd", "Pd", "Pd", "Pd", "Pd", "Pd"], "positions_A": [[-7.434, 0.27, 17.798], [-7.444, 2.181, 19.456], [-7.415, 2.181, 16.159], [-9.092, 3.132, 17.795], [-9.096, 5.039, 19.439], [-9.063, 5.049, 16.115], [-10.754, 5.986, 17.791], [-10.741, 7.888, 19.449], [-10.734, 7.908, 16.124], [-4.131, 0.269, 17.821], [-4.145, 2.175, 19.487], [-4.13, 2.181, 16.151], [-5.776, 3.142, 17.813], [-5.797, 5.044, 19.474], [-5.784, 5.063, 16.128], [-7.43, 6.0, 17.795], [-7.446, 7.9, 19.468], [-7.429, 7.918, 16.15], [-0.843, 0.262, 17.814], [-0.819, 2.169, 19.474], [-0.861, 2.175, 16.172], [-2.494, 3.128, 17.84], [-2.476, 5.047, 19.482], [-2.518, 5.008, 16.162], [-4.141, 5.992, 17.825], [-4.133, 7.901, 19.484], [-4.153, 7.882, 16.139], [0.03, -0.012, 13.859], [-1.605, 2.134, 13.842], [-5.02, -0.007, 13.878], [-3.26, 4.301, 13.89], [-6.673, 2.152, 13.829], [-4.961, 6.441, 13.99], [-8.28, 4.307, 13.854], [-9.903, 6.44, 13.962], [-9.099, 8.558, 12.499], [-9.091, 2.147, 12.487], [-2.504, -0.022, 12.532], [-0.819, 4.316, 12.508], [-4.131, 2.147, 12.532], [-2.485, 6.44, 12.512], [-5.756, 4.314, 12.533], [-7.427, 6.434, 12.507], [-6.607, 8.583, 11.137], [-6.607, 2.146, 11.137], [-1.652, 8.583, 11.137], [-8.259, 4.292, 11.137], [-1.652, 2.146, 11.137], [-9.911, 6.437, 11.137], [-3.304, 4.292, 11.137], [-4.956, 6.437, 11.137], [-4.13, 8.583, 9.722], [-4.13, 2.146, 9.722], [-9.085, 8.583, 9.722], [-5.781, 4.292, 9.722], [-9.085, 2.146, 9.722], [-7.433, 6.437, 9.722], [-0.826, 4.292, 9.722], [-2.478, 6.437, 9.722], [-1.652, 8.583, 8.299], [-1.652, 2.146, 8.299], [-6.607, 8.583, 8.299], [-3.304, 4.292, 8.299], [-6.607, 2.146, 8.299], [-4.956, 6.437, 8.299], [-8.259, 4.292, 8.299], [-9.911, 6.437, 8.299], [-7.433, 0.0, 7.0], [-9.085, 2.146, 7.0], [-2.478, 0.0, 7.0], [-0.826, 4.292, 7.0], [-4.13, 2.146, 7.0], [-2.478, 6.437, 7.0], [-5.781, 4.292, 7.0], [-7.433, 6.437, 7.0]]}, "structure_after_dft": {"cell_A": [[-1.652, 8.583, 0.0], [-9.911, 0.0, 0.0], [0.0, 0.0, 26.487]], "symbols": ["Mo", "Se", "Se", "Mo", "Se", "Se", "Mo", "Se", "Se", "Mo", "Se", "Se", "Mo", "Se", "Se", "Mo", "Se", "Se", "Mo", "Se", "Se", "Mo", "Se", "Se", "Mo", "Se", "Se", "Pd", "Pd", "Pd", "Pd", "Pd", "Pd", "Pd", "Pd", "Pd", "Pd", "Pd", "Pd", "Pd", "Pd", "Pd", "Pd", "Pd", "Pd", "Pd", "Pd", "Pd", "Pd", "Pd", "Pd", "Pd", "Pd", "Pd", "Pd", "Pd", "Pd", "Pd", "Pd", "Pd", "Pd", "Pd", "Pd", "Pd", "Pd", "Pd", "Pd", "Pd", "Pd", "Pd", "Pd", "Pd", "Pd", "Pd", "Pd"], "positions_A": [[-7.437, 0.27, 17.762], [-7.443, 2.178, 19.419], [-7.404, 2.181, 16.119], [-9.09, 3.133, 17.759], [-9.091, 5.038, 19.407], [-9.063, 5.043, 16.072], [-10.749, 5.984, 17.759], [-10.738, 7.888, 19.417], [-10.75, 7.906, 16.087], [-4.127, 0.277, 17.791], [-4.147, 2.176, 19.463], [-4.127, 2.188, 16.118], [-5.772, 3.14, 17.784], [-5.798, 5.044, 19.441], [-5.774, 5.064, 16.092], [-7.429, 5.994, 17.761], [-7.446, 7.898, 19.425], [-7.419, 7.92, 16.112], [-0.846, 0.26, 17.789], [-0.818, 2.174, 19.437], [-0.873, 2.173, 16.138], [-2.501, 3.13, 17.814], [-2.476, 5.05, 19.445], [-2.522, 5.01, 16.127], [-4.143, 5.997, 17.797], [-4.138, 7.902, 19.455], [-4.152, 7.882, 16.104], [0.025, -0.015, 13.841], [-1.606, 2.14, 13.83], [-5.019, -0.012, 13.865], [-3.253, 4.3, 13.879], [-6.663, 2.153, 13.815], [-4.959, 6.436, 13.949], [-8.279, 4.314, 13.831], [-9.896, 6.448, 13.942], [-9.102, 8.565, 12.505], [-9.088, 2.145, 12.503], [-2.497, -0.017, 12.542], [-0.811, 4.313, 12.514], [-4.132, 2.147, 12.55], [-2.48, 6.438, 12.514], [-5.764, 4.314, 12.54], [-7.435, 6.441, 12.504], [-6.607, 8.583, 11.128], [-6.607, 2.146, 11.128], [-1.652, 8.583, 11.128], [-8.259, 4.292, 11.128], [-1.652, 2.146, 11.128], [-9.911, 6.437, 11.128], [-3.304, 4.292, 11.128], [-4.956, 6.437, 11.128], [-4.13, 8.583, 9.752], [-4.13, 2.146, 9.752], [-9.085, 8.583, 9.752], [-5.781, 4.292, 9.752], [-9.085, 2.146, 9.752], [-7.433, 6.437, 9.752], [-0.826, 4.292, 9.752], [-2.478, 6.437, 9.752], [-1.652, 8.583, 8.327], [-1.652, 2.146, 8.327], [-6.607, 8.583, 8.327], [-3.304, 4.292, 8.327], [-6.607, 2.146, 8.327], [-4.956, 6.437, 8.327], [-8.259, 4.292, 8.327], [-9.911, 6.437, 8.327], [-7.433, 0.0, 7.056], [-9.085, 2.146, 7.056], [-2.478, 0.0, 7.056], [-0.826, 4.292, 7.056], [-4.13, 2.146, 7.056], [-2.478, 6.437, 7.056], [-5.781, 4.292, 7.056], [-7.433, 6.437, 7.056]]}}, {"contact_thickness": "7 planes", "contact_strains": [0.0403, -0.0444], "area_A2": 85.07, "weight": 0.5, "values": {"electron_barrier_eV": 0.965, "hole_barrier_eV": 0.84, "work_function_of_slab_underside_eV": 4.852, "vacuum_level_change_on_adding_sheet_eV": -0.115, "rigid_work_of_separation_J_per_m2": 1.372, "spacing_between_outer_planes_A": 2.231}, "largest_force_eV_per_A": 0.006, "structure_from_learned_potential": {"cell_A": [[-1.652, 8.583, 0.0], [-9.911, 0.0, 0.0], [0.0, 0.0, 27.883]], "symbols": ["Mo", "Se", "Se", "Mo", "Se", "Se", "Mo", "Se", "Se", "Mo", "Se", "Se", "Mo", "Se", "Se", "Mo", "Se", "Se", "Mo", "Se", "Se", "Mo", "Se", "Se", "Mo", "Se", "Se", "Pd", "Pd", "Pd", "Pd", "Pd", "Pd", "Pd", "Pd", "Pd", "Pd", "Pd", "Pd", "Pd", "Pd", "Pd", "Pd", "Pd", "Pd", "Pd", "Pd", "Pd", "Pd", "Pd", "Pd", "Pd", "Pd", "Pd", "Pd", "Pd", "Pd", "Pd", "Pd", "Pd", "Pd", "Pd", "Pd", "Pd", "Pd", "Pd", "Pd", "Pd", "Pd", "Pd", "Pd", "Pd", "Pd", "Pd", "Pd", "Pd", "Pd", "Pd", "Pd", "Pd", "Pd", "Pd", "Pd"], "positions_A": [[-10.751, 5.282, 19.193], [-10.754, 7.189, 20.838], [-10.722, 7.199, 17.513], [-12.412, 8.137, 19.19], [-12.4, 10.038, 20.848], [-12.393, 10.057, 17.523], [-14.064, 10.995, 19.212], [-14.041, 12.903, 20.872], [-14.081, 12.908, 17.57], [-7.437, 5.292, 19.21], [-7.456, 7.194, 20.871], [-7.444, 7.213, 17.525], [-9.09, 8.151, 19.193], [-9.104, 10.05, 20.866], [-9.089, 10.067, 17.547], [-10.745, 11.004, 19.197], [-10.754, 12.914, 20.854], [-10.727, 12.914, 17.556], [-4.153, 5.278, 19.237], [-4.135, 7.197, 20.879], [-4.174, 7.159, 17.56], [-5.8, 8.142, 19.222], [-5.793, 10.051, 20.881], [-5.811, 10.033, 17.536], [-7.442, 11.003, 19.218], [-7.456, 12.909, 20.883], [-7.442, 12.915, 17.548], [0.002, 0.002, 15.354], [-1.635, 2.133, 15.255], [-4.963, 0.004, 15.385], [-3.268, 4.28, 15.238], [-6.665, 2.145, 15.275], [-4.918, 6.444, 15.286], [-8.318, 4.301, 15.225], [-9.927, 6.454, 15.25], [-9.08, 8.583, 13.913], [-9.101, 2.122, 13.906], [-2.486, -0.0, 13.914], [-0.833, 4.292, 13.895], [-4.157, 2.123, 13.933], [-2.471, 6.46, 13.912], [-5.783, 4.294, 13.93], [-7.409, 6.462, 13.934], [-6.607, 8.583, 12.523], [-6.607, 2.146, 12.523], [-1.652, 8.583, 12.523], [-8.259, 4.292, 12.523], [-1.652, 2.146, 12.523], [-9.911, 6.437, 12.523], [-3.304, 4.292, 12.523], [-4.956, 6.437, 12.523], [-4.13, 8.583, 11.126], [-4.13, 2.146, 11.126], [-9.085, 8.583, 11.126], [-5.781, 4.292, 11.126], [-9.085, 2.146, 11.126], [-7.433, 6.437, 11.126], [-0.826, 4.292, 11.126], [-2.478, 6.437, 11.126], [-1.652, 8.583, 9.73], [-1.652, 2.146, 9.73], [-6.607, 8.583, 9.73], [-3.304, 4.292, 9.73], [-6.607, 2.146, 9.73], [-4.956, 6.437, 9.73], [-8.259, 4.292, 9.73], [-9.911, 6.437, 9.73], [-7.433, 0.0, 8.302], [-9.085, 2.146, 8.302], [-2.478, 0.0, 8.302], [-0.826, 4.292, 8.302], [-4.13, 2.146, 8.302], [-2.478, 6.437, 8.302], [-5.781, 4.292, 8.302], [-7.433, 6.437, 8.302], [-6.607, 8.583, 7.0], [-6.607, 2.146, 7.0], [-1.652, 8.583, 7.0], [-8.259, 4.292, 7.0], [-1.652, 2.146, 7.0], [-9.911, 6.437, 7.0], [-3.304, 4.292, 7.0], [-4.956, 6.437, 7.0]]}, "structure_after_dft": {"cell_A": [[-1.652, 8.583, 0.0], [-9.911, 0.0, 0.0], [0.0, 0.0, 27.883]], "symbols": ["Mo", "Se", "Se", "Mo", "Se", "Se", "Mo", "Se", "Se", "Mo", "Se", "Se", "Mo", "Se", "Se", "Mo", "Se", "Se", "Mo", "Se", "Se", "Mo", "Se", "Se", "Mo", "Se", "Se", "Pd", "Pd", "Pd", "Pd", "Pd", "Pd", "Pd", "Pd", "Pd", "Pd", "Pd", "Pd", "Pd", "Pd", "Pd", "Pd", "Pd", "Pd", "Pd", "Pd", "Pd", "Pd", "Pd", "Pd", "Pd", "Pd", "Pd", "Pd", "Pd", "Pd", "Pd", "Pd", "Pd", "Pd", "Pd", "Pd", "Pd", "Pd", "Pd", "Pd", "Pd", "Pd", "Pd", "Pd", "Pd", "Pd", "Pd", "Pd", "Pd", "Pd", "Pd", "Pd", "Pd", "Pd", "Pd", "Pd"], "positions_A": [[-10.744, 5.282, 19.151], [-10.746, 7.187, 20.797], [-10.715, 7.193, 17.462], [-12.404, 8.134, 19.149], [-12.393, 10.039, 20.805], [-12.4, 10.057, 17.476], [-14.065, 10.995, 19.179], [-14.036, 12.907, 20.829], [-14.088, 12.907, 17.529], [-7.428, 5.289, 19.178], [-7.453, 7.193, 20.835], [-7.428, 7.212, 17.487], [-9.083, 8.145, 19.153], [-9.101, 10.047, 20.819], [-9.072, 10.069, 17.506], [-10.742, 11.003, 19.153], [-10.75, 12.91, 20.812], [-10.71, 12.914, 17.511], [-4.155, 5.28, 19.206], [-4.13, 7.2, 20.837], [-4.176, 7.161, 17.519], [-5.798, 8.146, 19.19], [-5.792, 10.052, 20.848], [-5.808, 10.033, 17.496], [-7.434, 11.009, 19.185], [-7.453, 12.909, 20.857], [-7.434, 12.92, 17.513], [0.009, 0.01, 15.364], [-1.644, 2.129, 15.238], [-4.96, 0.002, 15.353], [-3.271, 4.288, 15.224], [-6.67, 2.138, 15.261], [-4.909, 6.446, 15.276], [-8.306, 4.302, 15.209], [-9.921, 6.463, 15.229], [-9.089, 8.59, 13.891], [-9.107, 2.127, 13.896], [-2.48, -0.001, 13.898], [-0.831, 4.292, 13.895], [-4.15, 2.126, 13.926], [-2.462, 6.46, 13.902], [-5.784, 4.294, 13.935], [-7.415, 6.464, 13.925], [-6.607, 8.583, 12.522], [-6.607, 2.146, 12.522], [-1.652, 8.583, 12.522], [-8.259, 4.292, 12.522], [-1.652, 2.146, 12.522], [-9.911, 6.437, 12.522], [-3.304, 4.292, 12.522], [-4.956, 6.437, 12.522], [-4.13, 8.583, 11.137], [-4.13, 2.146, 11.137], [-9.085, 8.583, 11.137], [-5.781, 4.292, 11.137], [-9.085, 2.146, 11.137], [-7.433, 6.437, 11.137], [-0.826, 4.292, 11.137], [-2.478, 6.437, 11.137], [-1.652, 8.583, 9.755], [-1.652, 2.146, 9.755], [-6.607, 8.583, 9.755], [-3.304, 4.292, 9.755], [-6.607, 2.146, 9.755], [-4.956, 6.437, 9.755], [-8.259, 4.292, 9.755], [-9.911, 6.437, 9.755], [-7.433, 0.0, 8.338], [-9.085, 2.146, 8.338], [-2.478, 0.0, 8.338], [-0.826, 4.292, 8.338], [-4.13, 2.146, 8.338], [-2.478, 6.437, 8.338], [-5.781, 4.292, 8.338], [-7.433, 6.437, 8.338], [-6.607, 8.583, 7.062], [-6.607, 2.146, 7.062], [-1.652, 8.583, 7.062], [-8.259, 4.292, 7.062], [-1.652, 2.146, 7.062], [-9.911, 6.437, 7.062], [-3.304, 4.292, 7.062], [-4.956, 6.437, 7.062]]}}], "notes_on_the_results": {"notes": ["the sheet is chemically bound, by over 1 J/m², so mixed states may lie in its gap, and the barriers only say where the free sheet's edges would lie"]}, "run_times": ["starting structure from the learned potential PET-MAD, 2 runs (75 to 83 atoms): 68 to 77 s each on 16 vCPUs (AMD EPYC).", "r²SCAN+rVV10 relaxation in our DFT code, 2 runs (75 to 83 atoms): 402 to 475 s each on 16 vCPUs (AMD EPYC).", "r²SCAN+rVV10 single point in our DFT code, 2 runs (75 to 83 atoms): 125 to 138 s each on 60 vCPUs (AMD EPYC).", "r²SCAN+rVV10 single points on the whole and its two parts in our DFT code, 2 runs (75 to 83 atoms): 186 to 243 s each on 16 vCPUs (AMD EPYC)."]}